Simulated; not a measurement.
{"formula": "Gd", "space_group": "P6_3/mmc", "property": "relaxed structure and ground state", "method": {"name": "optB88-vdW", "program": "VASP 6.6.1", "in_general": "The crystal is relaxed with density functional theory in VASP, a plane-wave PAW code, using optB88-vdW, a nonlocal van der Waals functional, with spin. DFT starts from a learned potential's guess (PET-MAD or PET-OMat) where that lies near the starting structure, and from the starting structure too where the guess goes far. A few collinear magnetic orders are tried wherever a moment survives, and the relaxation keeps the starting symmetry unless such an order lowers it. All this is at 0 K, for perfectly ordered crystals, without zero-point energy, spin–orbit coupling or a Hubbard U. VASP gives the energies, forces and stresses, and our own optimiser moves the atoms and the cell, with the stress corrected for the finite cutoff."}, "values": {"volume_Å3_per_atom": 31.88, "density_g_per_cm3": 8.19, "formation_energy_eV_per_atom": 0.0, "band_gap_eV": 0.0, "magnetic_order": "antiferromagnetic", "net_spin_moment_μB_per_formula_unit": 0.0, "largest_atomic_spin_moment_μB": 7.22}, "structure": {"cell": {"a": 3.587, "c": 5.723}, "sites": [["Gd", "2c", "1/3", "2/3", 0.25]], "relaxed_in": "optB88-vdW", "starting_structure": "a measured one from the Crystallography Open Database", "before_relaxation": {"space_group": "P6_3/mmc", "cell": {"a": 3.636, "c": 5.783}, "sites": [["Gd", "2c", "1/3", "2/3", 0.25]]}}, "measured": ["Measured at an unlisted temperature: a = 3.636 Å and c = 5.783 Å (Spedding et al., Acta Crystallographica, 1956; COD 9010991). The relaxed volume is 3.7% smaller."], "notes_on_the_results": {"notes": ["Relaxed Gd: space group P6_3/mmc, 2 atoms in the primitive cell, 31.88 Å³ per atom, 8.19 g/cm³", "Neighbours: Gd has 12 Gd (6 at 3.53 and 6 at 3.59 Å) [anticuboctahedron].", "Formation energy: 0.000 eV per atom, from hcp Gd (space group P6_3/mmc, antiferromagnetic in optB88-vdW, unlike the real metal).", "Magnetism: antiferromagnetic, with no net moment. Spins are opposed in all of the Gd–Gd pairs at 3.53 Å and in none at 3.59 Å. The spins form alternating (001) layers, 2.9 Å apart. The moments within atomic spheres, whose radii are about 0.4 of each atom's shortest bond and so grow with it, are Gd ±7.22 μB.", "This is the lowest state found from seven collinear starts. On the structure relaxed from parallel spins, rougher runs with fewer k-points give the states these energies in meV per Gd, by the share of Gd–Gd pairs that are opposed: this order (all at 3.56 Å, none at 3.61 Å and all at 5.07 Å), −18.9; 1/3 at 3.56 Å, 2/3 at 3.61 Å and all at 5.07 Å, −4.7; half at 3.56 Å, 2/3 at 3.61 Å and half at 5.07 Å, −1.8; 2/3 at 3.56 Å, 2/3 at 3.61 Å and none at 5.07 Å, −1.5; parallel, 0. With each relaxed and with the full k-points, this state lies 21 meV per Gd below parallel spins. The list leaves out further states, from +0.9 up.", "Band gap (optB88-vdW): none, so it is a metal. The density of states at the Fermi level, averaged over about 0.1 eV, is 1.48 per eV per atom."]}, "run_times": {"this_calculation": ["VASP, optB88-vdW single point, 12 runs (spin-polarised, light settings): from 19 s (2 atoms, 100 k-points) to 7.1 min (8 atoms, 252 k-points) on 16 vCPUs, summing to 22 min.", "The learned potential PET-OMat, finite-difference Hessian to precondition DFT's relaxation, 4 runs (2 atoms): 10 to 12 s each on 4 vCPUs (AMD EPYC), summing to 42 s.", "VASP, optB88-vdW relaxation, 4 runs (2 atoms, spin-polarised, 3 steps): from 2.3 min (847 k-points) to 6.5 min (2,025 k-points) on 16 vCPUs, summing to 16 min.", "VASP, optB88-vdW single point with band energies (2 atoms, 2,250 k-points, bands at 155 k-points, spin-polarised): 98 s on 16 vCPUs (AMD EPYC).", "Together these used 11 vCPU-hours."]}}